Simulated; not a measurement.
{"formula": "Mg14ZrGa", "space_group": "Amm2", "property": "orbital make-up of the electronic states", "method": {"name": "r²SCAN, with Löwdin's projections of the states", "program": "our DFT code", "known_error": "In our tests on 61 crystals, our DFT code and VASP agreed within 0.05 eV on a centre and 1 point on a share nine times in ten, but another choice of orbitals often changes a share by 10 to 60% of itself, and typically moves a centre by 0.1 eV, or by 0.3 for an early metal's d and 0.7 for a metal's p."}, "notes": ["Our DFT code projects the states on free atoms' orbitals, made orthogonal by Löwdin's method, and our own script averages over energy, so counts and shares are approximate.", "A shell's centre is the mean energy of the middle 80% of its filled states, over all its element's atoms, and its marks are the means around their 10% and 90% points. Its count includes its share of the bonds, so a formally empty shell has one too.", "Energies are from the Fermi level, and states are counted down to −17 eV. A shell may have gaps between its marks, so its centre is a mean and needn't be a level. Weight in a distant band can pull a mark far out, and the centre too.", "Densities of states are of both spins, and are converged to about 5%, except beside narrow peaks and in dips. Those at the Fermi level are averaged over about 0.1 eV, so beside a steep edge they take in its tail."], "caution": "Some of these results are doubtful; see the notes after them.", "structure": {"cell": {"a": 10.19, "b": 6.161, "c": 11.121}, "sites": [["Mg", "2a", 0, 0, 0.0009], ["Mg", "2a", 0, 0, 0.5], ["Mg", "4c", 0.248, 0, 0.6616], ["Mg", "4c", 0.2612, 0, 0.1575], ["Mg", "4d", 0, 0.2472, 0.25], ["Mg", "4e", 0.5, 0.2463, 0.756], ["Mg", "8f", 0.253, 0.2473, 0.4138], ["Zr", "2b", 0.5, 0, 0.5065], ["Ga", "2b", 0.5, 0, 0.9959]], "relaxed_in": "r²SCAN", "starting_structure": "a calculated one from the Alexandria database"}, "values": {"filled_shells": {"Zr 4d": {"electrons_per_atom": 3.8, "centre_eV": -1.27, "lower_mark_eV": -3.4, "upper_mark_eV": -0.3}, "Ga 4s": {"electrons_per_atom": 1.6, "centre_eV": -6.23, "lower_mark_eV": -7.7, "upper_mark_eV": -2.8}, "Ga 4p": {"electrons_per_atom": 3.4, "centre_eV": -2.5, "lower_mark_eV": -4.9, "upper_mark_eV": -0.8}}, "states_at_the_fermi_level_per_eV_per_atom": 0.46, "mean_states_per_eV_per_atom_in_ranges_from_the_fermi_level": {"−1.5 to 0 eV": 0.45, "−0.3 to 0 eV": 0.41, "0 to 0.3 eV": 0.46, "0 to 1.5 eV": 0.46}, "shares_at_the_fermi_level_percent": {"Zr 4d": 23, "Ga 4p": 4, "Ga 4s": 1, "the rest": 72}, "states_at_the_fermi_level_per_eV_per_atom_of_its_element": {"Zr 4d": 1.66, "Ga 4s": 0.072, "Ga 4p": 0.31}}, "ground_state": {"method": "r²SCAN", "program": "our DFT code", "energy_above_hull_meV_per_atom": 76, "magnetic_order": "none"}, "notes_on_the_results": {"notes": ["Within 1.5 eV of the Fermi level the density of states, per eV and atom and averaged over about 0.1 eV, is highest (0.56) at −1.15 eV. Within 1.5 eV of the Fermi level it is lowest (0.32) at −0.60 eV.", "The rest of the states lies in shells that aren't named, such as most elements' outer s, or in no orbital, as between the atoms. At the Fermi level it is so large that the named shells are a poor description. Most metals' empty p shells aren't projected on, so their neighbours' counts and shares take in part of that weight.", "The remaining notes are on the crystal's structure and ground state.", "Learned potentials relaxed some other structures of this formula and put them higher, and DFT didn't calculate them, so one may still be lower."]}, "run_times": {"this_property": ["Our DFT code, r²SCAN single point with density of states (16 atoms, 196 k-points, 1,008-point k-mesh for the density of states): 76 s on 16 vCPUs (AMD EPYC)."]}}